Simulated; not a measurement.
{"formula": "BaSbSe2F", "space_group": "P-1", "property": "surface energy and band edges", "of": {"face": "(0 0 1)", "termination": "Se, with Sb2Se at 0.12 Å beneath it as cut"}, "method": {"name": "r²SCAN+rVV10 on a slab, with HSE06 for the band edges that are marked so", "program": "dft", "known_error": "In our tests on ten faces, ionisation energies were on average 0.4 eV off in HSE06 and 0.8 in r²SCAN, and up to 1.1 and 1.7 too low (MgO), and seven faces' affinities 0.3 and 0.4 eV off on average, and up to 0.9 and 1.2; the surface energy is untested."}, "notes": ["Layers, chains or molecules can stay where the learned potential left them, with forces under the limit, so the outer atoms' moves are unsure.", "The cut breaks no bond between nearest neighbours.", "The slab is bare and stoichiometric. A learned potential (PET-OMat) chose its cut and starting positions, from which r²SCAN+rVV10 relaxed it, with its middle held. A reconstruction may have been missed.", "The values leave out spin–orbit coupling.", "The remaining notes are on the crystal's structure and ground state.", "The gap in r²SCAN+rVV10 is typically 20 to 30% too narrow, by our tests."], "caution": "Some of these results are doubtful; see the notes after them.", "values": {"surface_energy_J_per_m2": 0.17, "cleavage_energy_meV_per_A2": 21.2, "ionisation_energy_eV": 5.72, "electron_affinity_eV": 4.3, "ionisation_energy_hse06_eV": 5.98, "electron_affinity_hse06_eV": 4.1, "gap_at_face_eV": 1.42, "tensile_surface_stress_averaged_over_directions_N_per_m": 0.2, "outer_atoms_move_out_from_slab_middle_A": {"Se": 0.06}}, "structure": {"cell": {"a": 6.23, "b": 6.332, "c": 13.815, "alpha": 85.1, "beta": 85.35, "gamma": 89.83}, "sites": [["Ba", "2i", 0.228, 0.476, 0.1078], ["Ba", "2i", 0.272, 0.0154, 0.8935], ["Sb", "2i", 0.2351, 0.9694, 0.3745], ["Sb", "2i", 0.2696, 0.621, 0.6253], ["Se", "2i", 0.1554, 0.3748, 0.3823], ["Se", "2i", 0.2114, 0.957, 0.1945], ["Se", "2i", 0.2876, 0.5282, 0.8044], ["Se", "2i", 0.3372, 0.03, 0.6284], ["F", "2i", -0.0001, 0.7511, 0.0016], ["F", "2i", 0.5003, 0.746, 0.0018]], "relaxed_in": "r²SCAN+rVV10", "starting_structure": "a measured one from the Crystallography Open Database", "slab": {"atoms": 40, "thickness_A": 27.4, "surface_cell": {"a": 6.23, "b": 6.33, "gamma": 89.8}}}, "ground_state": {"method": "r²SCAN+rVV10", "program": "dft", "energy_above_hull_meV_per_atom": 0, "magnetic_order": "none"}, "notes_on_the_results": {"notes": ["The final run, on a finer mesh than the relaxation's, leaves forces of up to 0.11 eV/Å, so the moves are rough."]}, "run_times": {"this_property": ["The learned potential PET-OMat, first guess at the structure, which DFT may not use (20 atoms): 13 s on 4 vCPUs (AMD EPYC).", "The learned potential PET-OMat, screening and relaxations of candidate slabs, 3 runs (at most 128 atoms): from 84 s (1 face) to 6.3 min (15 faces) on 16 vCPUs (AMD EPYC), summing to 10 min.", "r²SCAN+rVV10 relaxation in a fixed cell (20 atoms, 9 k-points, cell with vacuum, 6 steps): 4 s on one H100 GPU.", "r²SCAN+rVV10 single point, 2 runs (20 atoms): 18 s (32 k-points) and 41 s (16 k-points, cell with vacuum) on 4 vCPUs (AMD EPYC 9R45).", "r²SCAN+rVV10 relaxation in a fixed cell, 5 runs (cell with vacuum): from 24 s (40 atoms, 9 k-points, 2 steps) to 86 s (100 atoms, 3 k-points, 5 steps) on 16 vCPUs (AMD EPYC), summing to 4.9 min.", "r²SCAN+rVV10 single point, 9 runs: from 11 s (20 atoms, 40 k-points) to 2.4 min (100 atoms, 8 k-points, cell with vacuum) on 16 vCPUs, summing to 6.6 min.", "r²SCAN+rVV10 single point (20 atoms, 4 k-points, cell with vacuum): 16 s on 4 vCPUs (AMD EPYC).", "r²SCAN+rVV10 single point with band energies, 4 runs: from 13 s (20 atoms, 36 k-points, bands at 1 k-point) to 4.7 min (100 atoms, 8 k-points, bands at 17 k-points, cell with vacuum) on 16 vCPUs (AMD EPYC), summing to 8.0 min.", "r²SCAN+rVV10 single point with band energies (20 atoms, 16 k-points, bands at 1 k-point): 18 s on 4 vCPUs (AMD EPYC).", "HSE06 single point with band energies (20 atoms, 24 k-points, bands at 6 k-points): 45 s on 32 vCPUs (AMD EPYC).", "HSE06 single point, 3 runs (cell with vacuum): from 28 s (20 atoms, 4 k-points) to 1.8 min (60 atoms, 2 k-points) on 16 vCPUs, summing to 3.5 min.", "Together these used 9.4 vCPU-hours and 4 s of an H100.", "These runs were for 3 cuts of its faces together."]}}